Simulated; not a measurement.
{"material": "amorphous SnSrO₃ on GaN", "family": "amorphous insulators on GaN and silicon carbide", "design": {"channel": "GaN", "host": "Sr", "guest": "Sn", "share": 0.5, "nitrogen": 0}, "what": "one periodic stack of amorphous SnSrO₃ and GaN(0001), with two interfaces", "formula": "Ga120Sn22Sr22H18N120O75", "method": "Quenched from the melt with the learned potential PET-MAD, and partly relaxed in r²SCAN with the channel's inner planes held. The barriers use this stack's line-up, HSE06 edges for the channel, and dielectric-dependent PBE0 edges for the vibrating glass. The channel is two mirrored halves, whose backs are capped with hydrogen and face each other across a gap.", "check_against_measurements": {"summary": "Barriers for holes were compared with 18 photoemission values from three groups, mostly of simple oxides on GaN. A change of insulator within one group's values was 0.63 eV off, against 1.03 eV for predicting no change, but among the metal oxides alone it was hardly better than predicting no change. Barriers for electrons failed the same check (1.6 eV off, no better than no change), and oxynitrides, the interface's own dipole and the other properties are unchecked.", "properties": {"barrier for holes": {"bar": "missed, with an error in a change of 0.63 eV, where 0.5 was allowed and predicting no change gives 1.03", "least_change_taken_as_resolved": "0.65 eV"}}, "failed": {"barrier for electrons": "an error in a change of 1.63 eV, against a bar of 0.50 and 1.60 for predicting no change"}}, "known_limit": "Against 12 measured cases on GaN and SiC, ten of this method's conduction edges were within about 0.8 eV, as often high as low. MgO's was about 3 eV too low, and that of an oxide of Al and Ti 1.5 eV too high. So a change in the barrier for electrons between insulators was no better than predicting none.", "caveats": ["By our own rule, a cell is partly crystallised if its cations' strongest Bragg peak is over half a perfect crystal's. Glassy ones have 0.15 to 0.4 of it, and some lie between.", "The hybrid's gaps of these glasses can miss those of real films by about 2 eV either way. Silica's is 9.9 eV against a measured 8.9 (Afanas'ev and Stesmans, 2000), and MgO's barriers on GaN are 2.3 eV for holes and 0.1 for electrons, against a measured 1.2 and 2.8 (Supardan and colleagues, 2019)."], "quench_ps": 13.8, "partly_crystallised": false, "strongest_bragg_peak_of_the_cations": 0.368, "barriers_ev": {"electrons": -0.352, "holes": 1.451}, "r2scan_gap_at_one_k_point_ev": 1.836, "largest_force_left_ev_angstrom": 0.082, "structure_from_learned_potential": {"lattice_angstrom": [[9.567, 5.524, 0.0], [-9.567, 5.524, 0.0], [0.0, 0.0, 49.361]], "sites_fractional": [["Ga", 0.0037, 0.4999, 0.5689], ["Ga", 0.1726, 0.833, 0.5709], ["Ga", 0.0025, 0.0019, 0.5709], ["Ga", 0.1695, 0.3331, 0.5684], ["Ga", 0.3379, 0.6651, 0.5688], ["Ga", 0.3323, 0.165, 0.5688], ["Ga", 0.4967, 0.4963, 0.5692], ["Ga", 0.6691, 0.8317, 0.569], ["Ga", 0.5032, 0.004, 0.5673], ["Ga", 0.668, 0.336, 0.5673], ["Ga", 0.8324, 0.6657, 0.5607], ["Ga", 0.8354, 0.1682, 0.5679], ["N", 0.1704, 0.6665, 0.5561], ["N", 0.332, 0.9985, 0.5553], ["N", 0.1653, 0.164, 0.5552], ["N", 0.3351, 0.5006, 0.5549], ["N", 0.5039, 0.8341, 0.5556], ["N", 0.4999, 0.3326, 0.5554], ["N", 0.6643, 0.663, 0.5544], ["N", 0.8356, 0.9996, 0.5563], ["N", 0.6696, 0.1702, 0.5548], ["N", 0.8378, 0.5014, 0.5542], ["N", 0.0034, 0.8337, 0.5571], ["N", 0.0022, 0.334, 0.5552], ["Ga", 0.1674, 0.6668, 0.5165], ["Ga", 0.333, 0.0, 0.5161], ["Ga", 0.1665, 0.1665, 0.5162], ["Ga", 0.3332, 0.5001, 0.5159], ["Ga", 0.5002, 0.8332, 0.5162], ["Ga", 0.4994, 0.3331, 0.5161], ["Ga", 0.664, 0.666, 0.5149], ["Ga", 0.834, 1.0, 0.5165], ["Ga", 0.6671, 0.1668, 0.5156], ["Ga", 0.8341, 0.4983, 0.5147], ["Ga", 0.0034, 0.8363, 0.5159], ["Ga", 0.0007, 0.3334, 0.516], ["N", 0.0, 0.5, 0.5028], ["N", 0.1667, 0.8333, 0.5028], ["N", 0.0, 0.0, 0.5028], ["N", 0.1667, 0.3333, 0.5028], ["N", 0.3333, 0.6667, 0.5028], ["N", 0.3333, 0.1667, 0.5028], ["N", 0.5, 0.5, 0.5028], ["N", 0.6667, 0.8333, 0.5028], ["N", 0.5, 0.0, 0.5028], ["N", 0.6667, 0.3333, 0.5028], ["N", 0.8333, 0.6667, 0.5028], ["N", 0.8333, 0.1667, 0.5028], ["Ga", 0.0, 0.5, 0.4632], ["Ga", 0.1667, 0.8333, 0.4632], ["Ga", 0.0, 0.0, 0.4632], ["Ga", 0.1667, 0.3333, 0.4632], ["Ga", 0.3333, 0.6667, 0.4632], ["Ga", 0.3333, 0.1667, 0.4632], ["Ga", 0.5, 0.5, 0.4632], ["Ga", 0.6667, 0.8333, 0.4632], ["Ga", 0.5, 0.0, 0.4632], ["Ga", 0.6667, 0.3333, 0.4632], ["Ga", 0.8333, 0.6667, 0.4632], ["Ga", 0.8333, 0.1667, 0.4632], ["N", 0.1667, 0.6667, 0.4502], ["N", 0.3333, 1.0, 0.4502], ["N", 0.1667, 0.1667, 0.4502], ["N", 0.3333, 0.5, 0.4502], ["N", 0.5, 0.8333, 0.4502], ["N", 0.5, 0.3333, 0.4502], ["N", 0.6667, 0.6667, 0.4502], ["N", 0.8333, 1.0, 0.4502], ["N", 0.6667, 0.1667, 0.4502], ["N", 0.8333, 0.5, 0.4502], ["N", 0.0, 0.8333, 0.4502], ["N", 1.0, 0.3333, 0.4502], ["Ga", 0.1667, 0.6667, 0.4106], ["Ga", 0.3333, 1.0, 0.4106], ["Ga", 0.1667, 0.1667, 0.4106], ["Ga", 0.3333, 0.5, 0.4106], ["Ga", 0.5, 0.8333, 0.4106], ["Ga", 0.5, 0.3333, 0.4106], ["Ga", 0.6667, 0.6667, 0.4106], ["Ga", 0.8333, 1.0, 0.4106], ["Ga", 0.6667, 0.1667, 0.4106], ["Ga", 0.8333, 0.5, 0.4106], ["Ga", 0.0, 0.8333, 0.4106], ["Ga", 1.0, 0.3333, 0.4106], ["N", 0.0, 0.5, 0.3976], ["N", 0.1667, 0.8333, 0.3976], ["N", 0.0, 0.0, 0.3976], ["N", 0.1667, 0.3333, 0.3976], ["N", 0.3333, 0.6667, 0.3976], ["N", 0.3333, 0.1667, 0.3976], ["N", 0.5, 0.5, 0.3976], ["N", 0.6667, 0.8333, 0.3976], ["N", 0.5, 0.0, 0.3976], ["N", 0.6667, 0.3333, 0.3976], ["N", 0.8333, 0.6667, 0.3976], ["N", 0.8333, 0.1667, 0.3976], ["Ga", 0.0, 0.5, 0.358], ["Ga", 0.1667, 0.8333, 0.358], ["Ga", 0.0, 0.0, 0.358], ["Ga", 0.1667, 0.3333, 0.358], ["Ga", 0.3333, 0.6667, 0.358], ["Ga", 0.3333, 0.1667, 0.358], ["Ga", 0.5, 0.5, 0.358], ["Ga", 0.6667, 0.8333, 0.358], ["Ga", 0.5, 0.0, 0.358], ["Ga", 0.6667, 0.3333, 0.358], ["Ga", 0.8333, 0.6667, 0.358], ["Ga", 0.8333, 0.1667, 0.358], ["N", 0.1667, 0.6667, 0.345], ["N", 0.3333, 1.0, 0.345], ["N", 0.1667, 0.1667, 0.345], ["N", 0.3333, 0.5, 0.345], ["N", 0.5, 0.8333, 0.345], ["N", 0.5, 0.3333, 0.345], ["N", 0.6667, 0.6667, 0.345], ["N", 0.8333, 1.0, 0.345], ["N", 0.6667, 0.1667, 0.345], ["N", 0.8333, 0.5, 0.345], ["N", 0.0, 0.8333, 0.345], ["N", 1.0, 0.3333, 0.345], ["H", 0.3333, 1.0, 0.3243], ["H", 0.1667, 0.1667, 0.3243], ["H", 0.3333, 0.5, 0.3243], ["H", 0.5, 0.8333, 0.3243], ["H", 0.6667, 0.6667, 0.3243], ["H", 0.6667, 0.1667, 0.3243], ["H", 0.8333, 0.5, 0.3243], ["H", 0.0, 0.8333, 0.3243], ["H", 1.0, 0.3333, 0.3243], ["Ga", 0.0054, 0.5079, 0.9994], ["Ga", 0.1672, 0.8389, 0.0006], ["Ga", 0.9976, 0.0057, 0.0007], ["Ga", 0.1669, 0.3348, 0.9985], ["Ga", 0.3395, 0.6716, 0.9959], ["Ga", 0.3335, 0.1686, 0.9983], ["Ga", 0.4975, 0.4974, 0.9976], ["Ga", 0.6675, 0.8352, 0.0007], ["Ga", 0.4999, 0.0039, 0.0001], ["Ga", 0.6688, 0.3394, 0.0008], ["Ga", 0.8327, 0.6718, 0.0024], ["Ga", 0.8361, 0.1739, 0.0022], ["N", 0.1727, 0.6728, 0.0119], ["N", 0.3349, 0.0047, 0.0128], ["N", 0.1678, 0.1697, 0.0126], ["N", 0.3337, 0.5024, 0.0115], ["N", 0.5013, 0.8373, 0.0126], ["N", 0.4992, 0.335, 0.0128], ["N", 0.6615, 0.6654, 0.0126], ["N", 0.8312, 0.0036, 0.014], ["N", 0.6667, 0.1714, 0.0135], ["N", 0.838, 0.506, 0.0135], ["N", 0.9999, 0.8385, 0.0138], ["N", 0.0045, 0.3406, 0.0127], ["Ga", 0.1685, 0.6675, 0.0516], ["Ga", 0.3339, 0.0013, 0.0523], ["Ga", 0.1675, 0.1675, 0.052], ["Ga", 0.3337, 0.5009, 0.0512], ["Ga", 0.4993, 0.8332, 0.0519], ["Ga", 0.4994, 0.3337, 0.052], ["Ga", 0.6648, 0.6657, 0.0524], ["Ga", 0.833, 0.0, 0.053], ["Ga", 0.6662, 0.167, 0.0527], ["Ga", 0.8344, 0.5004, 0.0527], ["Ga", 0.0005, 0.8344, 0.0529], ["Ga", 0.0017, 0.3349, 0.0524], ["N", 0.0, 0.5, 0.0656], ["N", 0.1667, 0.8333, 0.0656], ["N", 0.0, 0.0, 0.0656], ["N", 0.1667, 0.3333, 0.0656], ["N", 0.3333, 0.6667, 0.0656], ["N", 0.3333, 0.1667, 0.0656], ["N", 0.5, 0.5, 0.0656], ["N", 0.6667, 0.8333, 0.0656], ["N", 0.5, 0.0, 0.0656], ["N", 0.6667, 0.3333, 0.0656], ["N", 0.8333, 0.6667, 0.0656], ["N", 0.8333, 0.1667, 0.0656], ["Ga", 0.0, 0.5, 0.1052], ["Ga", 0.1667, 0.8333, 0.1052], ["Ga", 0.0, 0.0, 0.1052], ["Ga", 0.1667, 0.3333, 0.1052], ["Ga", 0.3333, 0.6667, 0.1052], ["Ga", 0.3333, 0.1667, 0.1052], ["Ga", 0.5, 0.5, 0.1052], ["Ga", 0.6667, 0.8333, 0.1052], ["Ga", 0.5, 0.0, 0.1052], ["Ga", 0.6667, 0.3333, 0.1052], ["Ga", 0.8333, 0.6667, 0.1052], ["Ga", 0.8333, 0.1667, 0.1052], ["N", 0.1667, 0.6667, 0.1182], ["N", 0.3333, 1.0, 0.1182], ["N", 0.1667, 0.1667, 0.1182], ["N", 0.3333, 0.5, 0.1182], ["N", 0.5, 0.8333, 0.1182], ["N", 0.5, 0.3333, 0.1182], ["N", 0.6667, 0.6667, 0.1182], ["N", 0.8333, 1.0, 0.1182], ["N", 0.6667, 0.1667, 0.1182], ["N", 0.8333, 0.5, 0.1182], ["N", 0.0, 0.8333, 0.1182], ["N", 1.0, 0.3333, 0.1182], ["Ga", 0.1667, 0.6667, 0.1578], ["Ga", 0.3333, 1.0, 0.1578], ["Ga", 0.1667, 0.1667, 0.1578], ["Ga", 0.3333, 0.5, 0.1578], ["Ga", 0.5, 0.8333, 0.1578], ["Ga", 0.5, 0.3333, 0.1578], ["Ga", 0.6667, 0.6667, 0.1578], ["Ga", 0.8333, 1.0, 0.1578], ["Ga", 0.6667, 0.1667, 0.1578], ["Ga", 0.8333, 0.5, 0.1578], ["Ga", 0.0, 0.8333, 0.1578], ["Ga", 1.0, 0.3333, 0.1578], ["N", 0.0, 0.5, 0.1708], ["N", 0.1667, 0.8333, 0.1708], ["N", 0.0, 0.0, 0.1708], ["N", 0.1667, 0.3333, 0.1708], ["N", 0.3333, 0.6667, 0.1708], ["N", 0.3333, 0.1667, 0.1708], ["N", 0.5, 0.5, 0.1708], ["N", 0.6667, 0.8333, 0.1708], ["N", 0.5, 0.0, 0.1708], ["N", 0.6667, 0.3333, 0.1708], ["N", 0.8333, 0.6667, 0.1708], ["N", 0.8333, 0.1667, 0.1708], ["Ga", 0.0, 0.5, 0.2105], ["Ga", 0.1667, 0.8333, 0.2105], ["Ga", 0.0, 0.0, 0.2105], ["Ga", 0.1667, 0.3333, 0.2105], ["Ga", 0.3333, 0.6667, 0.2105], ["Ga", 0.3333, 0.1667, 0.2105], ["Ga", 0.5, 0.5, 0.2105], ["Ga", 0.6667, 0.8333, 0.2105], ["Ga", 0.5, 0.0, 0.2105], ["Ga", 0.6667, 0.3333, 0.2105], ["Ga", 0.8333, 0.6667, 0.2105], ["Ga", 0.8333, 0.1667, 0.2105], ["N", 0.1667, 0.6667, 0.2234], ["N", 0.3333, 1.0, 0.2234], ["N", 0.1667, 0.1667, 0.2234], ["N", 0.3333, 0.5, 0.2234], ["N", 0.5, 0.8333, 0.2234], ["N", 0.5, 0.3333, 0.2234], ["N", 0.6667, 0.6667, 0.2234], ["N", 0.8333, 1.0, 0.2234], ["N", 0.6667, 0.1667, 0.2234], ["N", 0.8333, 0.5, 0.2234], ["N", 0.0, 0.8333, 0.2234], ["N", 1.0, 0.3333, 0.2234], ["H", 0.3333, 1.0, 0.2441], ["H", 0.1667, 0.1667, 0.2441], ["H", 0.3333, 0.5, 0.2441], ["H", 0.5, 0.8333, 0.2441], ["H", 0.6667, 0.6667, 0.2441], ["H", 0.6667, 0.1667, 0.2441], ["H", 0.8333, 0.5, 0.2441], ["H", 0.0, 0.8333, 0.2441], ["H", 1.0, 0.3333, 0.2441], ["O", 0.4901, 0.1208, 0.7678], ["Sn", 0.1716, 0.1759, 0.6265], ["O", 0.4612, 0.0411, 0.8324], ["Sn", 0.7007, 0.7544, 0.8479], ["O", 0.4986, 0.9915, 0.6961], ["O", 0.1821, 0.8162, 0.6081], ["O", 0.5142, 0.3292, 0.8042], ["O", 0.6516, 0.8799, 0.7674], ["O", 0.5737, 0.4323, 0.7464], ["O", 0.3138, 0.4649, 0.9135], ["O", 0.6757, 0.613, 0.6517], ["O", 0.9726, 0.9992, 0.964], ["O", 0.2718, 0.4732, 0.8448], ["O", 0.0661, 0.989, 0.9127], ["Sn", 0.4163, 0.2729, 0.7653], ["O", 0.1862, 0.0734, 0.8566], ["O", 0.6494, 0.554, 0.8454], ["Sr", 0.8226, 0.0045, 0.6373], ["O", 0.1835, 0.3372, 0.6047], ["Sn", 0.697, 0.4388, 0.8217], ["O", 0.3611, 0.6851, 0.9596], ["O", 0.3623, 0.2463, 0.9068], ["O", 0.3052, 0.1832, 0.7294], ["O", 0.0857, 0.4346, 0.7908], ["O", 0.6737, 0.8423, 0.9626], ["Sr", 0.8045, 0.9385, 0.7274], ["Sn", 0.9614, 0.4859, 0.6967], ["O", 0.4069, 0.5916, 0.6619], ["O", 0.1343, 0.8599, 0.8144], ["Sr", 0.4532, 0.8995, 0.7454], ["O", 0.6934, 0.8074, 0.6048], ["O", 0.8291, 0.1723, 0.6052], ["Sn", 0.4466, 0.7818, 0.6797], ["Sr", 0.9355, 0.6717, 0.6373], ["O", 0.5153, 0.0185, 0.9622], ["O", 0.7707, 0.0271, 0.8427], ["Sr", 0.5456, 0.2033, 0.9294], ["O", 0.7004, 0.0562, 0.9109], ["O", 0.5115, 0.7484, 0.7137], ["Sn", 0.5503, 0.6626, 0.6302], ["O", 0.2973, 0.3606, 0.7809], ["O", 0.6547, 0.2042, 0.6499], ["O", 0.8345, 0.1789, 0.9648], ["O", 0.6357, 0.7843, 0.8833], ["Sr", 0.7174, 0.6695, 0.7699], ["O", 0.5034, 0.0154, 0.604], ["Sr", 0.7407, 0.3379, 0.7569], ["Sn", 0.9697, 0.7529, 0.72], ["Sn", 0.1393, 0.0159, 0.747], ["O", 0.9879, 0.492, 0.6059], ["O", 0.2901, 0.7952, 0.6605], ["Sn", 0.3694, 0.8486, 0.6229], ["O", 0.8149, 0.3999, 0.8443], ["O", 0.5566, 0.857, 0.6453], ["O", 0.968, 0.8331, 0.7588], ["O", 0.1614, 0.8591, 0.9637], ["O", 0.3582, 0.9674, 0.9001], ["O", 0.0289, 0.272, 0.8831], ["Sn", 0.8184, 0.3235, 0.624], ["O", 0.4944, 0.498, 0.6059], ["Sr", 0.1608, 0.4745, 0.6417], ["O", 0.6831, 0.3665, 0.9642], ["Sr", 0.5286, 0.6668, 0.9297], ["Sr", 0.9816, 0.3331, 0.9307], ["O", 0.4863, 0.4812, 0.9596], ["Sr", 0.2718, 0.9983, 0.6883], ["Sr", 0.5608, 0.5519, 0.7006], ["O", 0.1918, 0.8663, 0.7324], ["O", 0.1354, 0.5837, 0.8914], ["O", 0.773, 0.3119, 0.7082], ["O", 0.8368, 0.8523, 0.8094], ["O", 0.361, 0.6757, 0.6068], ["Sr", 0.5133, 0.3276, 0.6356], ["Sn", 0.7332, 0.9638, 0.8032], ["O", 0.0063, 0.5213, 0.9615], ["Sr", 0.885, 0.0178, 0.888], ["Sn", 0.3164, 0.3236, 0.9414], ["Sn", 0.2426, 0.0513, 0.8932], ["O", 0.8536, 0.1628, 0.7885], ["O", 0.0446, 0.2093, 0.6503], ["Sn", 0.0329, 0.9524, 0.828], ["O", 0.9145, 0.4496, 0.6556], ["O", 0.9461, 0.5625, 0.7338], ["Sn", 0.6799, 0.0109, 0.9492], ["O", 0.7702, 0.7068, 0.7197], ["O", 0.3195, 0.8033, 0.7858], ["Sr", 0.5401, 0.9522, 0.8673], ["O", 0.2482, 0.0883, 0.7833], ["O", 0.5708, 0.7745, 0.8217], ["O", 0.9067, 0.834, 0.8593], ["O", 0.0389, 0.9614, 0.7077], ["Sr", 0.9381, 0.28, 0.8355], ["O", 0.9694, 0.7026, 0.9211], ["O", 0.8079, 0.0636, 0.6872], ["Sr", 0.0618, 0.6694, 0.7792], ["Sn", 0.0036, 0.8624, 0.9458], ["Sr", 0.3382, 0.6022, 0.8029], ["Sn", 0.3474, 0.9864, 0.8004], ["Sr", 0.2284, 0.7428, 0.9316], ["O", 0.9976, 0.6818, 0.6842], ["Sn", 0.0762, 0.2544, 0.7815], ["O", 0.1117, 0.4448, 0.6937], ["O", 0.3271, 0.1711, 0.6054], ["O", 0.6933, 0.3718, 0.6038], ["Sr", 0.9198, 0.5896, 0.8777], ["Sr", 0.3231, 0.2916, 0.8329], ["O", 0.0714, 0.1482, 0.8165], ["Sn", 0.6874, 0.1436, 0.6851], ["O", 0.833, 0.6836, 0.9645], ["O", 0.0128, 0.0017, 0.6083], ["O", 0.0383, 0.1349, 0.7488], ["O", 0.1581, 0.321, 0.9609], ["Sn", 0.842, 0.5262, 0.9451], ["O", 0.2846, 0.1899, 0.6604], ["O", 0.3418, 0.1785, 0.9609], ["Sn", 0.2023, 0.4562, 0.8816], ["O", 0.7965, 0.4081, 0.9127], ["O", 0.8125, 0.5319, 0.7899], ["Sr", 0.1106, 0.2213, 0.6965]]}, "structure_after_r2scan": {"lattice_angstrom": [[9.567, 5.524, 0.0], [-9.567, 5.524, 0.0], [0.0, 0.0, 49.361]], "sites_fractional": [["Ga", 0.0025, 0.4977, 0.5692], ["Ga", 0.1713, 0.8307, 0.5709], ["Ga", 0.0019, 0.9992, 0.5707], ["Ga", 0.1686, 0.3309, 0.5686], ["Ga", 0.3367, 0.6625, 0.5687], ["Ga", 0.3312, 0.163, 0.5688], ["Ga", 0.4964, 0.4944, 0.5691], ["Ga", 0.668, 0.8291, 0.569], ["Ga", 0.502, 0.0017, 0.5678], ["Ga", 0.667, 0.3342, 0.5674], ["Ga", 0.8316, 0.6643, 0.561], ["Ga", 0.8345, 0.1655, 0.5681], ["N", 0.1692, 0.6642, 0.5563], ["N", 0.3315, 0.9967, 0.5555], ["N", 0.1647, 0.1624, 0.5553], ["N", 0.3341, 0.4982, 0.5551], ["N", 0.5028, 0.8323, 0.5558], ["N", 0.4992, 0.3306, 0.5555], ["N", 0.6635, 0.6613, 0.5545], ["N", 0.8348, 0.9972, 0.5564], ["N", 0.6686, 0.168, 0.5551], ["N", 0.8368, 0.4997, 0.5546], ["N", 0.003, 0.8318, 0.557], ["N", 0.0015, 0.3321, 0.5554], ["Ga", 0.1672, 0.6665, 0.5165], ["Ga", 0.333, 0.9999, 0.5162], ["Ga", 0.1665, 0.1665, 0.5162], ["Ga", 0.333, 0.4998, 0.5159], ["Ga", 0.5001, 0.8331, 0.5162], ["Ga", 0.4993, 0.3329, 0.5161], ["Ga", 0.664, 0.6658, 0.515], ["Ga", 0.8339, 0.9998, 0.5165], ["Ga", 0.6668, 0.1664, 0.5158], ["Ga", 0.8341, 0.4982, 0.5149], ["Ga", 0.0032, 0.836, 0.5159], ["Ga", 0.0007, 0.3332, 0.5161], ["N", 0.0, 0.5, 0.5028], ["N", 0.1667, 0.8333, 0.5028], ["N", 0.0, 0.0, 0.5028], ["N", 0.1667, 0.3333, 0.5028], ["N", 0.3333, 0.6667, 0.5028], ["N", 0.3333, 0.1667, 0.5028], ["N", 0.5, 0.5, 0.5028], ["N", 0.6667, 0.8333, 0.5028], ["N", 0.5, 0.0, 0.5028], ["N", 0.6667, 0.3333, 0.5028], ["N", 0.8333, 0.6667, 0.5028], ["N", 0.8333, 0.1667, 0.5028], ["Ga", 0.0, 0.5, 0.4632], ["Ga", 0.1667, 0.8333, 0.4632], ["Ga", 0.0, 0.0, 0.4632], ["Ga", 0.1667, 0.3333, 0.4632], ["Ga", 0.3333, 0.6667, 0.4632], ["Ga", 0.3333, 0.1667, 0.4632], ["Ga", 0.5, 0.5, 0.4632], ["Ga", 0.6667, 0.8333, 0.4632], ["Ga", 0.5, 0.0, 0.4632], ["Ga", 0.6667, 0.3333, 0.4632], ["Ga", 0.8333, 0.6667, 0.4632], ["Ga", 0.8333, 0.1667, 0.4632], ["N", 0.1667, 0.6667, 0.4502], ["N", 0.3333, 1.0, 0.4502], ["N", 0.1667, 0.1667, 0.4502], ["N", 0.3333, 0.5, 0.4502], ["N", 0.5, 0.8333, 0.4502], ["N", 0.5, 0.3333, 0.4502], ["N", 0.6667, 0.6667, 0.4502], ["N", 0.8333, 1.0, 0.4502], ["N", 0.6667, 0.1667, 0.4502], ["N", 0.8333, 0.5, 0.4502], ["N", 0.0, 0.8333, 0.4502], ["N", 1.0, 0.3333, 0.4502], ["Ga", 0.1667, 0.6667, 0.4106], ["Ga", 0.3333, 1.0, 0.4106], ["Ga", 0.1667, 0.1667, 0.4106], ["Ga", 0.3333, 0.5, 0.4106], ["Ga", 0.5, 0.8333, 0.4106], ["Ga", 0.5, 0.3333, 0.4106], ["Ga", 0.6667, 0.6667, 0.4106], ["Ga", 0.8333, 1.0, 0.4106], ["Ga", 0.6667, 0.1667, 0.4106], ["Ga", 0.8333, 0.5, 0.4106], ["Ga", 0.0, 0.8333, 0.4106], ["Ga", 1.0, 0.3333, 0.4106], ["N", 0.0, 0.5, 0.3976], ["N", 0.1667, 0.8333, 0.3976], ["N", 0.0, 0.0, 0.3976], ["N", 0.1667, 0.3333, 0.3976], ["N", 0.3333, 0.6667, 0.3976], ["N", 0.3333, 0.1667, 0.3976], ["N", 0.5, 0.5, 0.3976], ["N", 0.6667, 0.8333, 0.3976], ["N", 0.5, 0.0, 0.3976], ["N", 0.6667, 0.3333, 0.3976], ["N", 0.8333, 0.6667, 0.3976], ["N", 0.8333, 0.1667, 0.3976], ["Ga", 0.0, 0.5, 0.358], ["Ga", 0.1667, 0.8333, 0.358], ["Ga", 0.0, 0.0, 0.358], ["Ga", 0.1667, 0.3333, 0.358], ["Ga", 0.3333, 0.6667, 0.358], ["Ga", 0.3333, 0.1667, 0.358], ["Ga", 0.5, 0.5, 0.358], ["Ga", 0.6667, 0.8333, 0.358], ["Ga", 0.5, 0.0, 0.358], ["Ga", 0.6667, 0.3333, 0.358], ["Ga", 0.8333, 0.6667, 0.358], ["Ga", 0.8333, 0.1667, 0.358], ["N", 0.1667, 0.6667, 0.345], ["N", 0.3333, 1.0, 0.345], ["N", 0.1667, 0.1667, 0.345], ["N", 0.3333, 0.5, 0.345], ["N", 0.5, 0.8333, 0.345], ["N", 0.5, 0.3333, 0.345], ["N", 0.6667, 0.6667, 0.345], ["N", 0.8333, 1.0, 0.345], ["N", 0.6667, 0.1667, 0.345], ["N", 0.8333, 0.5, 0.345], ["N", 0.0, 0.8333, 0.345], ["N", 1.0, 0.3333, 0.345], ["H", 0.3333, 1.0, 0.3243], ["H", 0.1667, 0.1667, 0.3243], ["H", 0.3333, 0.5, 0.3243], ["H", 0.5, 0.8333, 0.3243], ["H", 0.6667, 0.6667, 0.3243], ["H", 0.6667, 0.1667, 0.3243], ["H", 0.8333, 0.5, 0.3243], ["H", 0.0, 0.8333, 0.3243], ["H", 1.0, 0.3333, 0.3243], ["Ga", 0.0029, 0.5052, 0.9996], ["Ga", 0.1653, 0.8364, 0.0006], ["Ga", 0.9962, 0.0031, 0.0006], ["Ga", 0.1647, 0.3327, 0.9989], ["Ga", 0.3375, 0.6698, 0.9963], ["Ga", 0.3316, 0.1669, 0.9988], ["Ga", 0.4948, 0.4945, 0.9978], ["Ga", 0.6658, 0.8327, 0.001], ["Ga", 0.4977, 0.0019, 0.0006], ["Ga", 0.6664, 0.3367, 0.0012], ["Ga", 0.8304, 0.6688, 0.0027], ["Ga", 0.8336, 0.171, 0.0022], ["N", 0.1705, 0.6704, 0.0119], ["N", 0.3325, 0.0025, 0.0128], ["N", 0.1658, 0.1677, 0.0127], ["N", 0.3319, 0.5006, 0.0116], ["N", 0.4998, 0.8355, 0.0127], ["N", 0.4974, 0.3332, 0.013], ["N", 0.6596, 0.663, 0.0127], ["N", 0.8301, 0.0015, 0.014], ["N", 0.6651, 0.1693, 0.0137], ["N", 0.836, 0.5037, 0.0135], ["N", 0.9982, 0.8361, 0.0137], ["N", 0.0019, 0.3381, 0.0127], ["Ga", 0.1681, 0.6672, 0.0517], ["Ga", 0.3335, 0.001, 0.0524], ["Ga", 0.1671, 0.1672, 0.0522], ["Ga", 0.3333, 0.5006, 0.0514], ["Ga", 0.4991, 0.833, 0.0521], ["Ga", 0.4991, 0.3335, 0.0523], ["Ga", 0.6644, 0.6654, 0.0525], ["Ga", 0.8329, 0.9999, 0.053], ["Ga", 0.666, 0.1668, 0.0529], ["Ga", 0.8342, 0.5002, 0.0528], ["Ga", 0.0003, 0.8341, 0.0529], ["Ga", 0.0012, 0.3346, 0.0524], ["N", 0.0, 0.5, 0.0656], ["N", 0.1667, 0.8333, 0.0656], ["N", 0.0, 0.0, 0.0656], ["N", 0.1667, 0.3333, 0.0656], ["N", 0.3333, 0.6667, 0.0656], ["N", 0.3333, 0.1667, 0.0656], ["N", 0.5, 0.5, 0.0656], ["N", 0.6667, 0.8333, 0.0656], ["N", 0.5, 0.0, 0.0656], ["N", 0.6667, 0.3333, 0.0656], ["N", 0.8333, 0.6667, 0.0656], ["N", 0.8333, 0.1667, 0.0656], ["Ga", 0.0, 0.5, 0.1052], ["Ga", 0.1667, 0.8333, 0.1052], ["Ga", 0.0, 0.0, 0.1052], ["Ga", 0.1667, 0.3333, 0.1052], ["Ga", 0.3333, 0.6667, 0.1052], ["Ga", 0.3333, 0.1667, 0.1052], ["Ga", 0.5, 0.5, 0.1052], ["Ga", 0.6667, 0.8333, 0.1052], ["Ga", 0.5, 0.0, 0.1052], ["Ga", 0.6667, 0.3333, 0.1052], ["Ga", 0.8333, 0.6667, 0.1052], ["Ga", 0.8333, 0.1667, 0.1052], ["N", 0.1667, 0.6667, 0.1182], ["N", 0.3333, 1.0, 0.1182], ["N", 0.1667, 0.1667, 0.1182], ["N", 0.3333, 0.5, 0.1182], ["N", 0.5, 0.8333, 0.1182], ["N", 0.5, 0.3333, 0.1182], ["N", 0.6667, 0.6667, 0.1182], ["N", 0.8333, 1.0, 0.1182], ["N", 0.6667, 0.1667, 0.1182], ["N", 0.8333, 0.5, 0.1182], ["N", 0.0, 0.8333, 0.1182], ["N", 1.0, 0.3333, 0.1182], ["Ga", 0.1667, 0.6667, 0.1578], ["Ga", 0.3333, 1.0, 0.1578], ["Ga", 0.1667, 0.1667, 0.1578], ["Ga", 0.3333, 0.5, 0.1578], ["Ga", 0.5, 0.8333, 0.1578], ["Ga", 0.5, 0.3333, 0.1578], ["Ga", 0.6667, 0.6667, 0.1578], ["Ga", 0.8333, 1.0, 0.1578], ["Ga", 0.6667, 0.1667, 0.1578], ["Ga", 0.8333, 0.5, 0.1578], ["Ga", 0.0, 0.8333, 0.1578], ["Ga", 1.0, 0.3333, 0.1578], ["N", 0.0, 0.5, 0.1708], ["N", 0.1667, 0.8333, 0.1708], ["N", 0.0, 0.0, 0.1708], ["N", 0.1667, 0.3333, 0.1708], ["N", 0.3333, 0.6667, 0.1708], ["N", 0.3333, 0.1667, 0.1708], ["N", 0.5, 0.5, 0.1708], ["N", 0.6667, 0.8333, 0.1708], ["N", 0.5, 0.0, 0.1708], ["N", 0.6667, 0.3333, 0.1708], ["N", 0.8333, 0.6667, 0.1708], ["N", 0.8333, 0.1667, 0.1708], ["Ga", 0.0, 0.5, 0.2105], ["Ga", 0.1667, 0.8333, 0.2105], ["Ga", 0.0, 0.0, 0.2105], ["Ga", 0.1667, 0.3333, 0.2105], ["Ga", 0.3333, 0.6667, 0.2105], ["Ga", 0.3333, 0.1667, 0.2105], ["Ga", 0.5, 0.5, 0.2105], ["Ga", 0.6667, 0.8333, 0.2105], ["Ga", 0.5, 0.0, 0.2105], ["Ga", 0.6667, 0.3333, 0.2105], ["Ga", 0.8333, 0.6667, 0.2105], ["Ga", 0.8333, 0.1667, 0.2105], ["N", 0.1667, 0.6667, 0.2234], ["N", 0.3333, 1.0, 0.2234], ["N", 0.1667, 0.1667, 0.2234], ["N", 0.3333, 0.5, 0.2234], ["N", 0.5, 0.8333, 0.2234], ["N", 0.5, 0.3333, 0.2234], ["N", 0.6667, 0.6667, 0.2234], ["N", 0.8333, 1.0, 0.2234], ["N", 0.6667, 0.1667, 0.2234], ["N", 0.8333, 0.5, 0.2234], ["N", 0.0, 0.8333, 0.2234], ["N", 1.0, 0.3333, 0.2234], ["H", 0.3333, 1.0, 0.2441], ["H", 0.1667, 0.1667, 0.2441], ["H", 0.3333, 0.5, 0.2441], ["H", 0.5, 0.8333, 0.2441], ["H", 0.6667, 0.6667, 0.2441], ["H", 0.6667, 0.1667, 0.2441], ["H", 0.8333, 0.5, 0.2441], ["H", 0.0, 0.8333, 0.2441], ["H", 1.0, 0.3333, 0.2441], ["O", 0.4805, 0.1067, 0.7694], ["Sn", 0.1681, 0.1686, 0.6266], ["O", 0.4489, 0.0303, 0.8329], ["Sn", 0.693, 0.7421, 0.8482], ["O", 0.4931, 0.9802, 0.6963], ["O", 0.1787, 0.8111, 0.6083], ["O", 0.5033, 0.3265, 0.8048], ["O", 0.64, 0.8611, 0.7668], ["O", 0.5627, 0.4138, 0.747], ["O", 0.3033, 0.4559, 0.9136], ["O", 0.6718, 0.6084, 0.6521], ["O", 0.9703, 0.992, 0.964], ["O", 0.2668, 0.461, 0.8451], ["O", 0.0575, 0.9776, 0.9127], ["Sn", 0.4046, 0.2558, 0.7659], ["O", 0.1768, 0.0572, 0.8567], ["O", 0.6624, 0.5474, 0.8476], ["Sr", 0.8195, 0.9958, 0.6372], ["O", 0.1804, 0.3309, 0.6052], ["Sn", 0.6859, 0.4206, 0.8225], ["O", 0.357, 0.6829, 0.9598], ["O", 0.3507, 0.2346, 0.9069], ["O", 0.2947, 0.1661, 0.7301], ["O", 0.0722, 0.4141, 0.7918], ["O", 0.6693, 0.8359, 0.9627], ["Sr", 0.7918, 0.9188, 0.7266], ["Sn", 0.9547, 0.471, 0.6971], ["O", 0.4022, 0.5825, 0.6618], ["O", 0.1244, 0.8413, 0.8155], ["Sr", 0.4416, 0.8838, 0.7455], ["O", 0.6886, 0.802, 0.6049], ["O", 0.8273, 0.1659, 0.6054], ["Sn", 0.4401, 0.7708, 0.6795], ["Sr", 0.932, 0.6596, 0.6373], ["O", 0.5105, 0.0144, 0.9627], ["O", 0.7542, 0.0035, 0.8423], ["Sr", 0.5367, 0.1954, 0.9299], ["O", 0.6906, 0.0427, 0.911], ["O", 0.5052, 0.737, 0.7135], ["Sn", 0.5464, 0.6561, 0.6301], ["O", 0.2819, 0.3398, 0.7811], ["O", 0.6502, 0.1963, 0.6502], ["O", 0.8283, 0.1711, 0.9647], ["O", 0.6245, 0.7712, 0.8831], ["Sr", 0.7093, 0.6501, 0.7705], ["O", 0.5, 0.0086, 0.6047], ["Sr", 0.7299, 0.3192, 0.7574], ["Sn", 0.9617, 0.7357, 0.7203], ["Sn", 0.1287, 0.9981, 0.7472], ["O", 0.9836, 0.4862, 0.6064], ["O", 0.2846, 0.7852, 0.6605], ["Sn", 0.3644, 0.8405, 0.6228], ["O", 0.7942, 0.3718, 0.8456], ["O", 0.5531, 0.8494, 0.6459], ["O", 0.9605, 0.8134, 0.7593], ["O", 0.1554, 0.8492, 0.9635], ["O", 0.3494, 0.9567, 0.9005], ["O", 0.0205, 0.2577, 0.883], ["Sn", 0.8137, 0.3151, 0.6241], ["O", 0.4936, 0.4927, 0.6059], ["Sr", 0.1559, 0.465, 0.642], ["O", 0.6771, 0.3594, 0.9646], ["Sr", 0.521, 0.66, 0.9301], ["Sr", 0.9754, 0.3257, 0.9308], ["O", 0.4784, 0.4745, 0.9598], ["Sr", 0.2653, 0.9862, 0.6884], ["Sr", 0.5521, 0.5393, 0.7005], ["O", 0.1854, 0.8516, 0.7327], ["O", 0.1207, 0.566, 0.8911], ["O", 0.7676, 0.2956, 0.7087], ["O", 0.8314, 0.8384, 0.809], ["O", 0.3572, 0.6688, 0.6069], ["Sr", 0.5084, 0.3205, 0.6358], ["Sn", 0.7223, 0.9426, 0.8025], ["O", 0.9992, 0.5135, 0.9615], ["Sr", 0.8748, 0.0038, 0.8886], ["Sn", 0.3087, 0.3163, 0.9416], ["Sn", 0.2336, 0.0396, 0.8934], ["O", 0.8407, 0.1427, 0.7886], ["O", 0.0414, 0.2006, 0.6507], ["Sn", 0.024, 0.9365, 0.8282], ["O", 0.9108, 0.4361, 0.6562], ["O", 0.9382, 0.5455, 0.7342], ["Sn", 0.6721, 0.003, 0.9495], ["O", 0.7616, 0.688, 0.7205], ["O", 0.3111, 0.7875, 0.7866], ["Sr", 0.5307, 0.9439, 0.8682], ["O", 0.2361, 0.0698, 0.784], ["O", 0.5633, 0.7483, 0.8204], ["O", 0.8981, 0.826, 0.8598], ["O", 0.0292, 0.9439, 0.7081], ["Sr", 0.9224, 0.2592, 0.8358], ["O", 0.9611, 0.6923, 0.9208], ["O", 0.802, 0.0513, 0.6871], ["Sr", 0.0524, 0.6502, 0.7796], ["Sn", 0.9969, 0.852, 0.9459], ["Sr", 0.3286, 0.5829, 0.8024], ["Sn", 0.3353, 0.9685, 0.801], ["Sr", 0.2177, 0.7288, 0.9312], ["O", 0.9903, 0.6655, 0.6846], ["Sn", 0.062, 0.2344, 0.7818], ["O", 0.107, 0.4329, 0.695], ["O", 0.3244, 0.1665, 0.6055], ["O", 0.6893, 0.365, 0.6042], ["Sr", 0.903, 0.5739, 0.8775], ["Sr", 0.3074, 0.2736, 0.8329], ["O", 0.058, 0.1308, 0.8171], ["Sn", 0.6811, 0.1306, 0.6848], ["O", 0.8273, 0.6762, 0.9647], ["O", 0.0104, 0.9956, 0.6083], ["O", 0.0253, 0.1146, 0.7493], ["O", 0.1519, 0.3157, 0.9612], ["Sn", 0.8345, 0.5178, 0.9452], ["O", 0.2785, 0.178, 0.6607], ["O", 0.3361, 0.1738, 0.9614], ["Sn", 0.1926, 0.4429, 0.8813], ["O", 0.7855, 0.3977, 0.913], ["O", 0.8036, 0.5109, 0.7908], ["Sr", 0.1023, 0.2065, 0.6969]]}, "definitions": "The barrier for holes is the channel's valence edge less the insulator's, and that for electrons is the insulator's conduction edge less the channel's. By our own rule, the glass's valence edge passes over one filled level for every 20 anions, which in oxides usually puts it 0.2 to 0.7 eV under the highest, and with nitrogen can put it further. Its conduction edge passes over up to as many empty levels that are spread over fewer than ten atoms.", "run_times": ["r²SCAN and HSE06 on the channel's crystal (4 atoms): 11 s on 16 vCPUs (Intel Xeon).", "melt, quench and vibrations of the glass with PET-MAD, 6 runs (105 atoms): 1,059 to 1,743 s each on 4 vCPUs (AMD EPYC, Intel Xeon).", "r²SCAN relaxation of the glass in the DFT code, 6 runs (105 atoms): 160 to 940 s each on 16 vCPUs (AMD EPYC, Intel Xeon).", "levels of the glass in the DFT code, once with HSE06 and twice with dielectric-dependent PBE0, 6 runs (105 atoms): 333 to 503 s each on 16 vCPUs (AMD EPYC).", "melt and quench of the insulator on the channel with PET-MAD, 10 runs (287 atoms): 869 to 1,868 s each on 16 vCPUs (AMD EPYC, Intel Xeon).", "r²SCAN relaxation of the stack in the DFT code, 10 runs (377 atoms): 442 to 875 s each on 16 vCPUs (AMD EPYC, Intel Xeon)."]}